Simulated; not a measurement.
{"formula": "Sr3(Se2O5)(SeO3)Cl2", "space_group": "Pnma", "property": "effective masses", "method": {"name": "r²SCAN without spin–orbit coupling or phonons, as the bare bands' conductivity masses, averaged over each edge's carriers at 300 K", "program": "The DFT code and BoltzTraP2 26.3.1"}, "notes": ["A carrier's mass is the harmonic mean over directions.", "The distance to the next band is the least at one k-point, among the states within 0.1 eV of the edge.", "Values are capped at 50 mₑ. A heavier mass is only rough, and the interpolation's noise can make it far too light.", "Coordinates of k are in the reciprocal axes of the conventional cell.", "The remaining notes are on the crystal's structure and ground state.", "The gap in r²SCAN is typically 20 to 30% too narrow, by our tests."], "caution": "Some of these results are doubtful; see the notes after them.", "structure": {"cell": {"a": 11.61, "b": 5.533, "c": 17.444}, "sites": [["Sr", "4c", 0.0392, 0.25, 0.1991], ["Sr", "4c", 0.3673, 0.25, 0.5132], ["Sr", "4c", 0.3702, 0.25, 0.0762], ["Se", "4c", 0.128, 0.25, 0.8968], ["Se", "4c", 0.2567, 0.25, 0.6934], ["Se", "4c", 0.4458, 0.25, 0.8347], ["Cl", "4c", 0.103, 0.25, 0.5002], ["Cl", "4c", 0.2553, 0.25, 0.3052], ["O", "4c", 0.2007, 0.25, 0.9813], ["O", "4c", 0.4038, 0.25, 0.7332], ["O", "8d", 0.0312, 0.0109, 0.676], ["O", "8d", 0.0346, 0.0157, 0.9122], ["O", "8d", 0.216, 0.5178, 0.1343]], "relaxed_in": "r²SCAN", "starting_structure": "a calculated one from the Materials Project"}, "values": {"electron_mass_mₑ": 5.5, "electron_masses_by_direction_mₑ": {"along b": 2.9, "along a": 5.7, "along c": "over 50"}, "electron_density_of_states_mass_mₑ": 5.6, "effective_density_of_conduction_states_at_300_K_per_cm3": 3.3e+20, "conduction_bottom_at": "Γ", "distance_to_the_next_conduction_band_eV": 0.0, "hole_mass_mₑ": 6.8, "hole_masses_by_direction_mₑ": {"along b": 2.3, "along a": "over 50", "along c": "over 50"}, "hole_density_of_states_mass_mₑ": 13, "effective_density_of_valence_states_at_300_K_per_cm3": 1.1e+21, "valence_top_at": "near k = (0.33, 0.42, 0)", "distance_to_the_next_valence_band_eV": 0.0}, "ground_state": {"method": "r²SCAN", "program": "dft", "energy_above_hull_meV_per_atom": 0, "magnetic_order": "none"}, "notes_on_the_results": {"notes": ["Electrons, whose edge lies at Γ: 2.86 mₑ along b, 5.72 along a and 60 along c, with a harmonic mean of 5.54. Their density-of-states mass, with all bands and valleys, is 5.62 mₑ. At the edge's own wavevector, the next band lies 0.02 eV higher. Among the states within 0.1 eV of the edge, that vertical distance falls to zero.", "The valence band comes within 0.02 eV of its top at a point near k = (0, 0.4, 0) too.", "Holes, whose edge lies at a point near k = (0.33, 0.42, 0): 2.31 mₑ along b, over 220 along a and over 220 along c, with a harmonic mean of 6.81. Their band comes within 0.02 eV of that edge at a point near k = (0, 0.4, 0). Their density-of-states mass, with all bands and valleys, is 12.7 mₑ. At the edge's own wavevector, the next band lies 0.01 eV lower. Among the states within 0.1 eV of the edge, that vertical distance falls to zero.", "A check of the slopes at some points suggests that the interpolation makes the holes about 7% too light."], "on_the_method": {"known_error": "We have no test on bands as narrow as its electrons' and holes', whose masses depend strongly on the functional, and whose real carriers often hop as small polarons."}}, "run_times": {"this_property": ["r²SCAN single point with band energies, 7 runs (64 atoms, 8 k-points): from 14 s (bands at 1 k-point) to 8.1 min (bands at 320 k-points) on 16 vCPUs (Intel Xeon), summing to 19 min.", "BoltzTraP2, band interpolation and Boltzmann transport (64 atoms, 16 bands, 162 irreducible k-points): 4 s on 4 vCPUs (AMD EPYC).", "Together these used 5.0 vCPU-hours."]}}